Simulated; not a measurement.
{"formula": "LuNbO4", "space_group": "I4_1/a", "property": "point defect", "of": {"defect": "Nb on Lu's site"}, "method": {"name": "HSE06 supercell at one k-point, with the atoms held where r²SCAN left them after a search in PBEsol, and corrected for its size", "program": "VASP 6.6.1, with our DFT code for the band gap and the permittivities, and pydefect 0.10.1 for the correction"}, "notes": ["Charges from +2 to 0 were calculated, in a supercell of 60 atoms whose images lie 9.8 Å apart. There, at one mean-value k-point, away from Γ, VASP relaxed eleven defect structures with PBEsol, and then, with r²SCAN, the best at each charge that the defect held. A relaxation stops, often at its first step in the second functional, once it is predicted to gain under 4 meV more in the first or 8 meV in the second, and that gain is counted. One that runs out of steps may have up to 50 meV left. The size correction (after Kumagai and Oba) uses a static permittivity of 15 to 23 by axis.", "Each charge's spin was chosen at a k-point that splits degenerate levels, and in PBEsol unless another came close there, so a higher one may be the true one. Only the nearest neighbours are listed, so longer bonds may be left out.", "In such a compound of Nb, HSE06's gap may be too wide as well as too narrow, and the levels' depths err with it.", "The remaining notes are on the crystal's structure and ground state.", "In a wide-gap oxide of Ti, V, Nb, Ta, Mo or W, the gap in r²SCAN is typically 0 to 15% below the measured edge of absorption, by our tests."], "caution": "Some of these results are doubtful; see the notes after them.", "structure": {"origin_choice": 2, "cell": {"a": 5.134, "c": 10.816}, "sites": [["Lu", "4a", 0, 0.25, 0.125], ["Nb", "4b", 0, 0.25, 0.625], ["O", "16f", 0.1828, 0.0024, 0.2845]], "relaxed_in": "r²SCAN", "starting_structure": "a guess, made by putting other elements into another crystal's structure, and relaxing or resizing it with learned potentials"}, "values": {"host_band_gap_eV": 5.35, "stable_charges": [2, 1, 0], "further_charges_may_be_stable": true, "transition_levels": [{"charges": "+2/+1", "above_valence_band_eV": 3.31, "below_conduction_band_eV": 2.05}, {"charges": "+1/0", "above_valence_band_eV": 4.23, "below_conduction_band_eV": 1.12}]}, "ground_state": {"method": "r²SCAN", "program": "our DFT code", "energy_above_hull_meV_per_atom": 0, "magnetic_order": "none"}, "notes_on_the_results": {"notes": ["VASP then ran HSE06 on three of the defect's structures and on the perfect cell, with the atoms held. Those are the states that were stable in r²SCAN or might become so, with any other spin that lay lowest in PBEsol but that neither of the two could hold, and the hybrid hasn't tested any other charge. The valence-band top is the perfect cell's highest level, moved by r²SCAN's step from its k-point to the true top, and the gap of 5.4 eV is HSE06's by our DFT code.", "As the Fermi level rises through the gap, the defect's charge goes from +2 to +1, then 0. (+2/+1) lies 3.31 eV above the valence-band top and 2.05 eV below the conduction-band bottom. (+1/0) lies 4.23 eV above the valence-band top and 1.12 eV below the conduction-band bottom. No negative state was found to be stable in the gap.", "Counting from the valence-band top, the study from r²SCAN's energies, in the same gap, has (+2/+1) at 3.42 eV; (+1/0) at 4.07 eV.", "At a charge of +2, it has 8 O at 2.03 to 2.28 Å, where Lu had 8 O at 2.29 to 2.34 Å. At a charge of +1, with one unpaired electron and 89% of the atoms' spin on one Nb, it has 8 O at 2.14 to 2.25 Å, where Lu had 8 O at 2.29 to 2.34 Å. At a charge of 0, with two unpaired electrons and 77% of the atoms' spin on one Nb, it has 8 O at 2.18 to 2.29 Å, where Lu had 8 O at 2.29 to 2.34 Å.", "Where Nb has a partly filled d or f shell, its levels are less sure, since its structures and spins come from semilocal functionals, and a hybrid too can misplace such a shell. No run was made at a negative charge, since the search stops where PBEsol shows no level of the defect's own for more electrons, so such a state isn't ruled out.", "Another form of this crystal is 2 meV per atom lower, so this one may be unstable to a distortion that this supercell can't hold."], "on_the_method": {"known_error": "This sort of defect wasn't checked systematically, but donors' levels deeper than 0.1 eV were 0.3 eV from measured ones on average, and anion vacancies' 0.5 eV."}}, "run_times": {"this_property": ["Our DFT code, r²SCAN single point (12 atoms, 75 k-points): 7 s on 4 vCPUs (AMD EPYC).", "Our DFT code, HSE06 single point with band energies (12 atoms, 32 k-points, bands at 2 k-points): 26 s on 16 vCPUs (AMD EPYC).", "Our DFT code, r²SCAN single point with band energies (12 atoms, 128 k-points, bands at 4 k-points): 8 s on 4 vCPUs (AMD EPYC).", "Our DFT code, r²SCAN DFPT Γ-point phonons, permittivity and Born charges with their ground state (12 atoms, 75 k-points, further k-points of its own for the field's response): 24 s on 16 vCPUs (AMD EPYC).", "pydefect, finite-size charge corrections, 9 runs: 2 to 4 s each on 4 vCPUs (AMD EPYC), summing to 29 s.", "Its runs, timed or not, include those on the perfect crystal, and the semilocal search for the defect's structures."]}}